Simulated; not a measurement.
{"formula": "Ba2SiSe2S2", "space_group": "P2_1/m", "property": "band gap under pressure", "method": {"name": "r²SCAN+rVV10, from cells of slightly less and more volume with the shape and atoms relaxed, at 0 K", "program": "dft", "known_error": "In our tests of r²SCAN on nine mostly stiff crystals without moments, the gap's dE/d ln V was on average 1.0 eV from the measured one and its dE/dP 7 meV per GPa, though a soft crystal's error per GPa can be many times that."}, "notes": ["The remaining notes are on the crystal's structure and ground state.", "The gap in r²SCAN+rVV10 is typically 20 to 30% too narrow, by our tests."], "values": {"gap_slope_with_pressure_meV_per_GPa": null, "gap_slope_with_log_volume_eV": null, "least_direct_gap_slope_with_log_volume_eV": -1.12, "hydrostatic_bulk_modulus_GPa": 34.3}, "structure": {"cell": {"a": 6.851, "b": 6.801, "c": 9.001, "beta": 108.96}, "sites": [["Ba", "2e", 0.208, 0.25, 0.0418], ["Ba", "2e", 0.2745, 0.25, 0.5724], ["Si", "2e", 0.8013, 0.25, 0.2127], ["Se", "2e", 0.5938, 0.25, 0.3654], ["Se", "2e", 0.6426, 0.25, 0.9467], ["S", "4f", 0.0025, 0.502, 0.7304]], "relaxed_in": "r²SCAN+rVV10", "starting_structure": "a calculated one from the Open Quantum Materials Database"}, "ground_state": {"method": "r²SCAN+rVV10", "program": "dft", "energy_above_hull_meV_per_atom": 0, "band_gap_eV": 3.15, "magnetic_order": "none"}, "notes_on_the_results": {"notes": ["With 2% less and more volume (steps of 0.02 in ln V), and the shape and atoms relaxed, the pressure changes by +0.72 and −0.65 GPa, which is a bulk modulus of 34.3 GPa. Each 1% of volume changes a by 0.42%, b by 0.30% and c by 0.22%, and the angles too.", "The r²SCAN+rVV10 gap changes by −19 meV when squeezed and by +10 meV when stretched. Those make no single slope, as the bottom of the conduction bands moves to another k-point when stretched. The squeezed side alone gives a dE/d ln V of 0.94 eV and the stretched side 0.52, and neither counts as a result.", "The least direct gap changes by +22 meV when squeezed and by −23 meV when stretched, so its dE/d ln V is −1.12 eV and its dE/dP is 32.6 meV per GPa."]}, "run_times": {"this_property": ["r²SCAN+rVV10 relaxation in a fixed cell, 7 runs (14 atoms, 96 k-points): from 14 s (3 steps) to 30 s (5 steps) on 16 vCPUs (AMD EPYC), summing to 2.7 min.", "r²SCAN+rVV10 single point with band energies, 3 runs (14 atoms, 24 k-points): from 12 s (bands at 58 k-points) to 14 s (bands at 51 k-points) on 16 vCPUs (AMD EPYC), summing to 39 s.", "Together these used 54 vCPU-minutes."]}}